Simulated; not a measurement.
{"formula": "Sr2GaRuO6", "space_group": "Fm-3m", "property": "Bader charges", "method": {"name": "r²SCAN, with Bader's analysis of the density", "program": "our DFT code", "known_error": "In our tests on over 100 crystals, our DFT code's and VASP's mean charges of an element differed by 0.01 e in the median, and by about 0.3 e at most, in perchlorates, where our DFT code's match a calculation with all the electrons."}, "notes": ["A Bader charge is not an oxidation state: in a salt it's usually smaller, and in an alloy it also counts how the atoms share the space.", "Our own script averages the atoms' charges, and gives any maximum of the density on a bond between two like atoms of a non-metal or metalloid to those atoms.", "The remaining notes are on the crystal's structure and ground state.", "r²SCAN can choose the wrong magnetic order, or give one to a crystal that really has none."], "caution": "The crystal's structure or ground state is in some doubt; see the notes after the results.", "values": {"mean_charges_e": {"Sr": 1.64, "Ga": 2.06, "Ru": 2.12, "O": -1.24}, "mean_basin_volumes_Å3": {"Sr": 15.5, "Ga": 6.5, "Ru": 9.4, "O": 12.0}}, "structure": {"cell": {"a": 7.804}, "sites": [["Sr", "8c", 0.25, 0.25, 0.25], ["Ga", "4a", 0, 0, 0], ["Ru", "4b", 0.5, 0.5, 0.5], ["O", "24e", 0.2511, 0, 0]], "relaxed_in": "r²SCAN", "starting_structure": "a calculated one from the Alexandria database"}, "ground_state": {"method": "r²SCAN", "program": "our DFT code", "energy_above_hull_meV_per_atom": 0, "magnetic_order": "antiferromagnetic"}, "notes_on_the_results": {"notes": ["The remaining notes are on the crystal's structure and ground state.", "Without a U, the gap in r²SCAN of a compound with moments on an open d shell can be several times too narrow.", "The ground state leaves out spin–orbit coupling, which is strong on Ru, and can change or remove the moments, and with them the order and any gap."]}, "run_times": {"this_property": ["Our DFT code, r²SCAN single point with Bader charges (20 atoms, 150 k-points, spin-polarised): 56 s on 4 vCPUs (AMD EPYC)."]}}